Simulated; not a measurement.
{"formula": "NaAgPuSe3", "space_group": "Cmcm", "property": "band gap", "method": {"name": "HSE06, without phonons or spin–orbit coupling", "program": "dft", "known_error": "We have no test on such magnets, and in our tests on four magnetic dioxides of actinides HSE06 missed the measured gap by 0.3 eV on average."}, "notes": ["Whether the gap is direct is judged in the zone of the magnetic cell, which is twice as large as the crystal's primitive cell and folds its bands.", "Spin–orbit coupling, which is left out, splits a partly filled f shell, and may change this gap markedly.", "The remaining notes are on the crystal's structure and ground state.", "A partly filled 5f shell has several states in r²SCAN, and a calculation can end in one that is up to 0.1 eV per atom above the lowest, with another gap and another ranking of the magnetic orders.", "r²SCAN puts the filled 5f levels of plutonium too high and the empty ones too low, so the real gap may be much wider than r²SCAN's.", "r²SCAN+rVV10 can choose the wrong magnetic order, or give one to a crystal that really has none."], "caution": "The crystal's structure or ground state is in some doubt; see the notes after the results.", "structure": {"cell": {"a": 4.173, "b": 13.334, "c": 10.767}, "sites": [["Na", "4c", 0, 0.249, 0.25], ["Ag", "4c", 0, 0.5371, 0.25], ["Pu", "4a", 0, 0, 0], ["Se", "4c", 0, 0.9159, 0.25], ["Se", "8f", 0, 0.361, 0.5484]], "relaxed_in": "r²SCAN+rVV10", "starting_structure": "a calculated one from the Open Quantum Materials Database"}, "values": {"band_gap_eV": 0.87, "gap_type": "indirect", "least_direct_gap_eV": 1.04, "band_gap_with_spin_orbit_eV": null}, "ground_state": {"method": "r²SCAN+rVV10", "program": "dft", "energy_above_hull_meV_per_atom": 35, "band_gap_eV": 0.19, "band_gap_with_spin_orbit_eV": 0.13, "magnetic_order": "antiferromagnetic"}, "notes_on_the_results": {"notes": ["HSE06 with spin–orbit coupling isn't set up here for magnets. The change that the coupling makes in r²SCAN+rVV10 would leave a gap of 0.82 eV, but what it does to this partly filled shell there needn't hold in HSE06.", "The remaining notes are on the crystal's structure and ground state.", "The ground state's moments on plutonium are the spins alone, without the orbital moments that spin–orbit coupling brings. The real moments on plutonium, and their order, may be quite different, or they may vanish.", "The ground state's band edges weren't searched for again with spin–orbit coupling, so its gap with that may be too wide."]}, "run_times": {"this_property": ["HSE06 single point with band energies, 2 runs (24 atoms, 12 k-points, bands at 7 k-points, spin-polarised): 24 to 26 min each on 32 vCPUs (Intel Xeon).", "PBEsol+U single point, 2 runs (24 atoms, 6 k-points, spin-polarised): 41 s to 23 min each on 4 vCPUs (Intel Xeon).", "PBEsol+U search for the lowest filling of the orbitals (24 atoms, 6 k-points, spin-polarised, light settings): 6.3 min on 4 vCPUs (Intel Xeon).", "Together these used 29 vCPU-hours."]}}